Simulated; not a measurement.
{"formula": "Ca2Pb3(AsO4)3Cl", "space_group": "P6_3/m", "property": "effective masses", "method": {"name": "r²SCAN without spin–orbit coupling or phonons, as the bare bands' conductivity masses, averaged over each edge's carriers at 300 K", "program": "The DFT code and BoltzTraP2 26.3.1", "known_error": "Without spin–orbit coupling, masses in compounds of Tl, Pb, Bi, Po or At can be far off, and in our tests on two lead chalcogenides were about four times the measured ones or more."}, "notes": ["A carrier's mass is the harmonic mean over directions.", "The distance to the next band is the least at one k-point, among the states within 0.1 eV of the edge.", "Spin–orbit coupling on its heavy atoms can change the masses markedly.", "Coordinates of k are in the reciprocal axes of the conventional cell.", "The remaining notes are on the crystal's structure and ground state.", "The gap in r²SCAN is typically 20 to 30% too narrow, by our tests.", "With spin–orbit coupling a gap in r²SCAN is usually too narrow, so it needn't be nearer the real one than the gap without."], "caution": "Some of these results are doubtful; see the notes after them.", "structure": {"cell": {"a": 10.224, "c": 7.109}, "sites": [["Ca", "4f", "1/3", "2/3", 0.0067], ["Pb", "6h", 0.2612, 0.0238, 0.25], ["As", "6h", 0.4232, 0.392, 0.25], ["O", "6h", 0.1525, 0.6293, 0.25], ["O", "6h", 0.5298, 0.1455, 0.25], ["O", "12i", 0.0889, 0.3655, 0.5603], ["Cl", "2b", 0, 0, 0]], "relaxed_in": "r²SCAN", "starting_structure": "a calculated one from the Materials Project"}, "values": {"electron_mass_mₑ": 1.4, "electron_masses_by_direction_mₑ": {"in the ab plane": 2.2, "along c": 0.77}, "electron_density_of_states_mass_mₑ": 2.5, "effective_density_of_conduction_states_at_300_K_per_cm3": 9.8e+19, "conduction_bottom_at": "M", "distance_to_the_next_conduction_band_eV": 0.1, "hole_mass_mₑ": 2.0, "hole_masses_by_direction_mₑ": {"in the ab plane": 6.6, "along c": 0.84}, "hole_density_of_states_mass_mₑ": 3.9, "effective_density_of_valence_states_at_300_K_per_cm3": 1.9e+20, "valence_top_at": "near k = (0, 0, 0.33)", "distance_to_the_next_valence_band_eV": 0.0}, "ground_state": {"method": "r²SCAN", "program": "dft", "energy_above_hull_meV_per_atom": 0, "magnetic_order": "none"}, "notes_on_the_results": {"notes": ["With spin–orbit coupling the conduction bottom is at Γ, so the electrons' masses may differ from these.", "A check of the slopes at some points suggests that the interpolation makes the holes about 11% too heavy.", "The remaining notes are on the crystal's structure and ground state.", "The ground state's band edges weren't searched for again with spin–orbit coupling, so its gap with that may be too wide."]}, "run_times": {"this_property": ["r²SCAN single point with band energies, 7 runs (42 atoms, 36 k-points): from 11 s (bands at 1 k-point) to 2.3 min (bands at 320 k-points) on 16 vCPUs (AMD EPYC), summing to 8.4 min.", "BoltzTraP2, band interpolation and Boltzmann transport (42 atoms, 9 bands, 586 irreducible k-points): 12 s on 4 vCPUs (AMD EPYC).", "Together these used 2.2 vCPU-hours."]}}